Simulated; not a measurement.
{"formula": "Y4Mg3Ni", "space_group": "P4/mmm", "property": "magnetic ground state among collinear orders", "method": {"name": "r²SCAN", "program": "dft", "known_error": "On metals with no moment on V to Ni or in an f shell in our tests, it told rightly whether a magnet has a net moment or is an antiferromagnet in 4 of 7, gave moments to 7 of 18 that have no magnetic order, and made weak magnets' moments several times too large. Its competing phases and elements may have used any of our builds. Put on one zero, their energies agreed within 0.13 meV per atom in nine of ten, but about one magnetic run in fifty ended in another state."}, "notes": ["The moments are spins alone, and a site's is that within a sphere whose radius is about 0.4 of its atom's shortest bond.", "A label such as Y1 counts that element's sites, in the structure's order.", "The polarisation is averaged over about 0.1 eV."], "caution": "Some of these results are doubtful; see the notes after them.", "structure": {"cell": {"a": 3.565, "c": 15.973}, "sites": [["Y", "2g", 0, 0, 0.1319], ["Y", "2g", 0, 0, 0.4009], ["Mg", "1c", 0.5, 0.5, 0], ["Mg", "2h", 0.5, 0.5, 0.2635], ["Ni", "1d", 0.5, 0.5, 0.5]], "relaxed_in": "r²SCAN", "starting_structure": "a calculated one from the Alexandria database"}, "values": {"magnetic_order": "ferromagnetic", "kind_of_order_is_decided_in_this_method": false, "net_moment_μB_per_formula_unit": 0.48, "magnetisation_T": 0.027, "site_moments_μB": {"Y1": 0.12}, "spin_polarisation_at_fermi_level_percent": 18, "list_of_orders": [{"order": "parallel spins", "energy_meV_per_magnetic_atom": 0}, {"order": "spins opposed in all of the Y1–Y1 pairs at 4.21 Å", "energy_meV_per_magnetic_atom": 0.5}, {"order": "no moments", "energy_meV_per_magnetic_atom": 5.0}]}, "ground_state": {"method": "r²SCAN", "program": "dft", "energy_above_hull_meV_per_atom": 37}, "notes_on_the_results": {"notes": ["By their coarse meshes of k-points, the list's energies can be several meV off.", "The magnetic order is undecided, since the lowest states are too close to rank with confidence. One of them has opposed spins and no net moment, and the values are for another. DFT often gives a metal weak moments that the real one lacks, so this one's may not be real.", "No state is clearly lower than this one, of those found from 11 collinear starts. The list's distances and energies, per magnetic atom, are from rougher runs with fewer k-points, on the structure relaxed from parallel spins. With the full k-points, and relaxed only where that promised a gain, the best other state lies 0.1 meV per magnetic atom lower. That is so slight that parallel spins are shown by convention. The atoms that count as magnetic here are half of the Y."]}}